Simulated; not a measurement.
{"material": "amorphous As₃₃Ga₁₃S₄₁.₆Se₁₂.₄", "family": "chalcogenide glasses", "design": {"Ge": 0, "As": 33, "Sb": 0, "Si": 0, "Ga": 13, "chalcogens": {"S": 77, "Se": 23}}, "nominal_atomic_percent": {"As": 33, "Ga": 13, "S": 41.58, "Se": 12.42}, "method": "A learned potential (a NEP fitted to r²SCAN-D3) cooled 16 melts of about 400 atoms from 1400 K at 0.5 K/ps in LAMMPS. The melts were cooled under 0.1 GPa, which was then released. The densities and neighbours are the potential's, at 300 K, over the 16 that stayed amorphous. The mean coordination counts an atom's neighbours, which lie within 1.18 times the sum of the covalent radii. The neighbours are counted in the same way. The rest are means over small cells, which the potential quenched faster. r²SCAN-D3 in the DFT code relaxed the atoms without spin, in a cell whose volume the potential had set, and HSE06 was run on the result. A gap lies between a cell's highest filled and lowest empty levels at Γ. The gap without tail states leaves about four orbitals per hundred atoms out of each band. The formation energy is from the elements' crystals, with no correction. The quench is many orders of magnitude faster than any real melt's, and the glass has no hydrogen or pores, so a deposited film may be denser or lighter. This composition may crystallise or unmix when it is really melted. In tests r²SCAN-D3 lowered the potential's resting cells by 20 to 75 meV/atom, so the potential's structures are approximate.", "check_against_measurements": {"summary": "This method's density was compared with 44 bulk chalcogenide glasses. It was 5% low on average and 12% low at worst, and a change between any two was off by 4.4% (root mean square). Between like glasses of one series it did no better than keeping the volume of an atom constant. The error follows the composition, for a reason that is unchecked. Ge–As–Se glasses with at most 25% Ge and at least 60% Se were 6 to 10% too light and GeS₂ 12%, while selenides with 33 to 40% Ge were within 2%, glasses with Ga within about 3%, and tellurides 0 to 5% too light. The number density is the same quantity over the known mean mass, so it has the same errors. No deposited film was compared, and nor was any gap, formation energy or coordination number.", "properties": {"density": {"bar": "met", "least_change_taken_as_resolved": "13%"}, "number density": {"bar": "met", "least_change_taken_as_resolved": "13%"}}}, "density_g_per_cm3": {"mean": 3.607, "standard_error": 0.008}, "atoms_per_nm3": {"mean": 38.153, "standard_error": 0.082}, "mean_coordination": {"mean": 2.658, "standard_error": 0.003}, "formation_energy_ev_per_atom": {"mean": -0.233, "standard_error": 0.005}, "r2scan_gap_ev": {"mean": 0.429, "standard_error": 0.145}, "r2scan_gap_without_tail_states_ev": {"mean": 1.761, "standard_error": 0.071}, "hse06_gap_ev": {"mean": 0.676, "standard_error": 0.205}, "hse06_gap_without_tail_states_ev": {"mean": 2.268, "standard_error": 0.077}, "each_glass_density_g_per_cm3": [3.577, 3.617, 3.639, 3.632, 3.641, 3.619, 3.632, 3.579, 3.598, 3.596, 3.57, 3.648, 3.541, 3.597, 3.586, 3.635], "neighbours": {"As": {"As": {"number": 1.047, "distance_angstrom": 2.545}, "Ga": {"number": 0.012, "distance_angstrom": 2.48}, "S": {"number": 1.387, "distance_angstrom": 2.275}, "Se": {"number": 0.541, "distance_angstrom": 2.428}}, "Ga": {"As": {"number": 0.03, "distance_angstrom": 2.48}, "S": {"number": 3.325, "distance_angstrom": 2.311}, "Se": {"number": 0.642, "distance_angstrom": 2.412}}, "S": {"As": {"number": 1.101, "distance_angstrom": 2.275}, "Ga": {"number": 1.039, "distance_angstrom": 2.311}, "S": {"number": 0.002, "distance_angstrom": 2.035}, "Se": {"number": 0.0, "distance_angstrom": 2.118}}, "Se": {"As": {"number": 1.436, "distance_angstrom": 2.428}, "Ga": {"number": 0.672, "distance_angstrom": 2.412}, "S": {"number": 0.001, "distance_angstrom": 2.118}}}, "small_cells": {"asked": 6, "relaxed": 6, "with_hse06": 6, "whose_relaxation_ended_early": 0, "with_crystalline_order": 0}, "run_times": ["a learned potential's quench at 0.5 K/ps in LAMMPS, 4 melts to a run, 4 runs (399 to 401 atoms): 7,964 to 8,283 s each on 4 vCPUs (AMD EPYC).", "a learned potential's quench of 6 small cells in LAMMPS (79 atoms): 338 s on 4 vCPUs (AMD EPYC).", "r²SCAN-D3 relaxation, 6 runs (79 to 82 atoms): 131 to 479 s each on 16 vCPUs (AMD EPYC, Intel Xeon).", "r²SCAN-D3 single point, 6 runs (79 to 82 atoms): 9 to 12 s each on 16 vCPUs (AMD EPYC).", "HSE06 single point, 6 runs (79 to 82 atoms): 23 to 124 s each on 16 vCPUs (AMD EPYC, Intel Xeon)."]}